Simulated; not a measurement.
{"formula": "Sr2Ag7In12", "space_group": "P-6", "property": "Bader charges", "method": {"name": "r²SCAN, with Bader's analysis of the density", "program": "our DFT code", "known_error": "In our tests on over 100 crystals, our DFT code's and VASP's mean charges of an element differed by 0.01 e in the median, and by about 0.3 e at most, in perchlorates, where our DFT code's match a calculation with all the electrons."}, "notes": ["Sites are numbered by element in the order of the structure's list, and are given only where an element's atoms differ by 0.05 e or more.", "A Bader charge is not an oxidation state: in a salt it's usually smaller, and in an alloy it also counts how the atoms share the space.", "Our own script averages the atoms' charges, and gives any maximum of the density on a bond between two like atoms of a non-metal or metalloid to those atoms.", "Electrons between the atoms, as in an electride, count as an atom's unless the density has a maximum there."], "structure": {"cell": {"a": 11.405, "c": 4.442}, "sites": [["Sr", "1a", 0, 0, 0], ["Sr", "1d", "1/3", "2/3", 0.5], ["Ag", "1e", "2/3", "1/3", 0], ["Ag", "3j", 0.0699, 0.4626, 0], ["Ag", "3k", 0.2434, 0.2096, 0.5], ["In", "3j", 0.1143, 0.7262, 0], ["In", "3j", 0.3824, 0.1801, 0], ["In", "3k", 0.0444, 0.2841, 0.5], ["In", "3k", 0.5353, 0.4251, 0.5]], "relaxed_in": "r²SCAN", "starting_structure": "a calculated one from the Alexandria database"}, "values": {"mean_charges_e": {"Sr": 1.41, "Ag": -0.62, "In": 0.12}, "charges_of_unlike_sites_e": {"Ag1": -0.46, "Ag2": -0.61, "Ag3": -0.67, "In1": 0.04, "In2": 0.18, "In3": 0.01, "In4": 0.26}, "mean_basin_volumes_Å3": {"Sr": 21.1, "Ag": 23.9, "In": 24.2}}, "ground_state": {"method": "r²SCAN", "program": "our DFT code", "energy_above_hull_meV_per_atom": 38, "magnetic_order": "none"}, "run_times": {"this_property": ["Our DFT code, r²SCAN single point with Bader charges (21 atoms, 275 k-points): 58 s on 16 vCPUs (Intel Xeon)."]}}